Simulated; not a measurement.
{"formula": "CeMg2", "space_group": "Fd-3m", "property": "optical response and colour of a metal", "method": {"name": "r²SCAN", "program": "dft", "known_error": "In our tests on 21 metals, its reflectance near 633 nm missed the measured one by 4 percentage points in the median, but by 19 to 28 in copper, TiN and AuAl₂, and in an earlier test by 38 in VN."}, "notes": ["The spectrum is that of independent particles, without local fields or spin–orbit coupling. The free electrons' damping isn't calculated, but taken as 0.1 eV. The transitions between bands are smeared by 0.1 eV, and their lifetimes, which would smooth peaks and dips, are left out.", "A reflectance is a flat surface's at normal incidence, and the colour is that of its mirror reflection in daylight. They and ε are means over polarisations. The film is free-standing and has that mean ε, and the sunlight is AM1.5G. The sphere is far smaller than the wavelength, and a value for a range is a mean over photon energy.", "The lowest plasmon is taken as the first energy at which ε₁ rises through zero with an ε₂ under 2, or under 5 if that zero is sharp. The strongest peak of energy loss can lie far higher. Over 8 eV ε₁ often grazes zero, so the plasmon can be many eV wide, and another zero could have counted. Its energy hasn't been tested against measurement.", "The remaining notes are on the crystal's structure and ground state.", "r²SCAN leaves the 4f electron of trivalent Ce at the Fermi level, which can make an insulator a metal. A partly filled 4f shell has several states in r²SCAN, and a calculation can end in one that is up to 0.1 eV per atom above the lowest.", "r²SCAN can give a metal moments that are too large, or that the real one lacks, and can choose the wrong order."], "caution": "Some of these results are doubtful; see the notes after them.", "structure": {"origin_choice": 2, "cell": {"a": 8.722}, "sites": [["Ce", "8a", 0.125, 0.125, 0.125], ["Mg", "16d", 0.5, 0.5, 0.5]], "relaxed_in": "r²SCAN", "starting_structure": "a calculated one from the Materials Project"}, "values": {"unscreened_plasma_energy_of_free_electrons_eV": 2.76, "least_unscreened_plasma_energy_over_polarisations_eV": 2.53, "polarisation_of_plasmon_and_onset": "in the direction in which the crystal conducts best", "lowest_plasmon_eV": 10.8, "interband_onset_eV": null, "reflectance_percent": {"450 nm": 53, "550 nm": 60, "633 nm": 68, "650 nm": 68}, "permittivity_at_633_nm": {"ε1": -11, "ε2": 14}, "interband_ε2": {"0.5 eV": 86, "0.75 eV": 64, "1 eV": 46, "1.25 eV": 31, "1.5 eV": 23, "2 eV": 13, "3 eV": 8.3, "5 eV": 7.8}, "plasmonic_quality_−ε1/ε2_at_633_nm": 0.81, "colour_CIELAB": {"L*": 82, "a*": 3, "b*": 7, "C*": 7}, "sunlight_absorbed_by_an_opaque_piece_percent": 34, "daylight_through_a_10_nm_film_percent": 34, "absorption_of_a_small_sphere_in_water_um2_per_um3": {"400 to 700 nm": 24, "700 to 1350 nm": 4.6}, "mean_interband_ε2_from_800_to_2500_nm": 48}, "ground_state": {"method": "r²SCAN", "program": "dft", "energy_above_hull_meV_per_atom": 20, "magnetic_order": "antiferromagnetic", "kind_of_order_is_decided_in_this_method": false}, "notes_on_the_results": {"notes": ["The free electrons' plasma energy is 2.76 eV (3.1 at 45° from b, 2.7 at 45° from c and 2.5 along a). The plasmon is given for light polarised in the direction in which the crystal conducts best. With the transitions between bands, the lowest plasmon lies at 10.80 eV, where that polarisation's ε₁ rises through zero and ε₂, with the free electrons' part, is 0.23.", "Up to 8 eV, the mean ε₂ of the transitions between bands has a local peak of 7.8 at 4.9 eV. For light polarised in the direction in which the crystal conducts best, the ε₂ of the transitions between bands is already over 1 at 0.3 eV, the lowest energy that is looked at, so no onset is given. A clear window, in which it stays under 1 just above the plasmon, is looked for only where the plasmon lies under 5 eV.", "Between 0.5 and 5 eV, a small sphere of it in water absorbs with its most prominent peak at 4.23 eV, where its cross-section for each volume is 92 μm² per μm³ and ε is −2.5 + 4.4i for the polarisation that absorbs most. The sphere's plasmon needs ε₁ near −3.5 and a small ε₂.", "These are the figures of the magnetic order that is given, and can change much with that order. The plasma energy and colour can be far off if the moments are false. Correlation, which makes the electrons of a narrow f band heavier, is left out, so the real plasma energies are probably lower. Its magnetic order, with its orbitals, has less symmetry than the structure, and so adds to any difference between polarisations. Domains, or warmth, would average that part out. r²SCAN misplaces the f levels of Ce, so the transitions from or to them are unreliable.", "The remaining notes are on the crystal's structure and ground state.", "The magnetic order is undecided, since the states that were compared may fill their orbitals differently.", "In its magnetic order, a distortion strains the crystal by up to 0.3% and shifts atoms by up to 0.01 Å, which is averaged out in the structure that is given."]}, "run_times": {"this_property": ["r²SCAN single point with independent-particle optics, with its SCF unconverged (12 atoms, 280 k-points, 139 empty bands, spin-polarised): 3.9 min on 16 vCPUs (AMD EPYC).", "r²SCAN single point with independent-particle optics (12 atoms, 280 k-points, 139 empty bands, spin-polarised): 42 min on 16 vCPUs (AMD EPYC).", "Together these used 12 vCPU-hours."]}}